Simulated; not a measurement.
{"material": "Pnma Fe₃C(010) on P-31m Ta₂N(0001)", "family": "joints between two conductors", "design": {"substrate": "Ta2N", "film": "Fe3C", "fit": 1}, "method": "One abrupt interface between two stoichiometric slabs in vacuum, at 0 K, with the film strained to the substrate. Indices are on the axes of each space group's standard setting. Each crystal was relaxed beforehand in r²SCAN+rVV10 in VASP. The learned potential PET-MAD ranked its faces and endings, and with D3 chose the arrangement, and but for magnetic metals and some other magnets set the film's thinning and inner displacements and each slab's far face, which DFT holds as they are. r²SCAN+rVV10 in our DFT code (PAW, 480 eV, dipole correction) relaxed up to 6 Å on each side of the interface, and the same atoms of each slab alone, for up to three pairs of endings. The values are those of the pair with the highest work of separation less the cost of its two cuts, which is the potential's less what the bare slabs gain in DFT.", "check_against_measurements": {"summary": "The works were compared with published values for 30 pairs. The 6 pairs of solid elements, whose values rest on estimated surface energies, were 0.27 J/m² off (root mean square), but the 24 of a metal on a carbide, nitride or boride, mostly measured as liquid drops and then raised by 28% (the median by which the solid metals' calculated surface energies exceed their liquids' measured surface tensions), were 1.3 J/m² too high on average, and their differences hardly beat predicting none (1.15 against 1.26 J/m²). The work functions of 41 faces, nearly all of elements, were 0.31 eV off, and 0.11 eV too low on average. Works between other compounds, and the distance, are unchecked. About a fifth of the library was added after this comparison: most of its magnets, ordered alloys and semimetals, every crystal of over 24 atoms, and those with Pr, Nd or a noble gas.", "properties": {"work of separation": {"bar": "missed, with an error in a change of 1.18 J/m², against a bar of 0.45 and 1.44 for predicting no change", "least_change_taken_as_resolved": "1.45 J/m²"}, "contact potential": {"bar": "missed, with an error in a change of 0.41 eV, against a bar of 0.30 and 0.82 for predicting no change", "least_change_taken_as_resolved": "0.45 eV"}}}, "warnings": ["r²SCAN often makes a magnetic metal's moments too large, as it may Fe₃C's.", "Nothing tests how far the two crystals would react in time, or whether this interface could be grown. Other faces, endings or oxygen contents can give very different values."], "substrate": {"formula": "Ta2N", "space_group": "P-31m", "lattice_lengths_A": [5.279, 5.279, 4.923], "face": "(0001)", "cells_in_the_ending": 1, "outer_planes_before_relaxing": "Ta₃, N at 1.2 Å, Ta₃ at 2.4 Å", "on_the_relaxed_bare_face": "each element's outermost atom lies at a depth of 0.0 Å for Ta and 1.1 Å for N", "bare_work_function_eV": 4.92}, "film": {"formula": "Fe3C", "space_group": "Pnma", "lattice_lengths_A": [5.168, 6.52, 4.538], "face": "(010)", "cells_in_the_ending": 1, "outer_planes_before_relaxing": "Fe₂C₂, Fe₂ at 1.2 Å, Fe₂ at 2.0 Å", "on_the_relaxed_bare_face": "each element's outermost atom lies at a depth of 0.0 Å for Fe and 0.2 Å for C", "note": "The lattice lengths are the unstrained crystal's, and the bare levels the strained film's.", "bare_work_function_eV": 4.23}, "fit": "2 cells of Fe₃C(010) on 2 of Ta₂N(0001), with [100] along [11-20], in 48.3 Å² and 118 atoms; the film is strained by +2.1% and +0.7% in the plane and −1.6% along its normal", "values": {"work_of_separation_J_per_m2": 5.23, "shortest_distance_across_A": 2.12, "contact_potential_eV": -0.69}, "standard_errors": {}, "definitions": {"work_of_separation_J_per_m2": "The energy to part the interface into two relaxed slabs, with the film still strained.", "shortest_distance_across_A": "The shortest distance between an atom of the substrate and one of the film.", "contact_potential_eV": "The film's work function less the substrate's, on the bare faces that join."}, "search": ["the learned potential PET-MAD, with D3's dispersion, relaxed 126 placings of 9 pairs of endings, and has a work of separation of 6.15 J/m² for this one", "Ta₂N ends, before relaxing and in one cell of its face, in Ta₃, N at 1.2 Å, Ta₃ at 2.4 Å", "Fe₃C ends, before relaxing and in one cell of its face, in Fe₂C₂, Fe₂ at 1.2 Å, Fe₂ at 2.0 Å", "the potential has no spin, and was given Cr in place of Fe", "in the search, magnetic Fe₃C kept its bulk's structure throughout"], "other_endings": ["in the same DFT with Fe₃C ending in Fe₂, Fe₂ at 0.8 Å, Fe₂C₂ at 2.0 Å, which ranks 0.50 J/m² behind: contact potential −0.54 eV and work of separation 5.39 J/m², with a bare work function of 4.38 eV for Fe₃C and Fe–Ta nearest across (its joined cell's furthest atom, of Fe, moved 0.26 Å)", "in the same DFT with Ta₂N ending in N, Ta₃ at 1.2 Å, N at 2.5 Å (the cut goes through a plane of N₂, and leaves it partly filled, with N) and Fe₃C ending in Fe₂, Fe₂ at 0.8 Å, Fe₂C₂ at 2.0 Å, which ranks 1.15 J/m² behind: contact potential −0.47 eV and work of separation 4.51 J/m², with a bare work function of 4.85 eV for Ta₂N, a bare work function of 4.38 eV for Fe₃C and Fe–N nearest across (its joined cell's furthest atom, of Fe, moved 0.26 Å)"], "bonding": "shortest distance across 2.12 Å (C–Ta, the film's atom first); contacts within 1.17 times their covalent radii and 0.7 Å of both atoms' shortest: C–Ta 16.6 per nm² at 2.12–2.47 Å, Fe–Ta 20.7 per nm² at 2.50–2.92 Å", "magnetism": ["bulk Fe₃C is ferromagnetic, with 2.4 to 2.5 µB on Fe and 7.0 µB for each formula unit, which came lowest from 7 collinear starts in VASP's r²SCAN before it was relaxed, by 139 meV for each magnetic atom; longer and non-collinear orders weren't tried, and the real crystal's may differ", "in our DFT code's spheres, which differ from VASP's, its magnetic atoms nearest the interface have 2.1 to 2.6 µB on Fe, against 2.2 to 2.5 µB on Fe at the bare face; inside the slab they have 2.4 to 2.5 µB on Fe", "with spins started as in the bulk, the joined cell has 118.1 µB, and its parts 117.4"], "moments_of_the_structures_atoms_bohr_magnetons": [0.0, -0.0, 0.0, -0.0, -0.0, 0.0, 0.0, 0.0, -0.0, -0.0, -0.0, -0.0, -0.0, -0.0, -0.0, 0.0, -0.0, 0.0, -0.0, -0.0, 0.0, 0.0, -0.0, 0.0, 0.03, -0.05, -0.01, 0.0, 0.0, 0.0, 0.0, 0.0, -0.0, -0.0, -0.0, 0.0, -0.0, 0.0, 0.0, -0.0, 0.0, 0.0, 0.0, 0.01, -0.0, 0.0, 0.0, 0.0, 0.01, -0.01, 0.0, -0.02, -0.08, 0.04, 3.07, 3.07, 2.53, 2.53, 2.46, 2.46, -0.17, -0.17, 2.34, 2.35, 2.35, 2.36, 2.53, 2.54, -0.16, -0.16, 2.37, 2.35, 2.33, 2.29, 2.52, 2.46, -0.18, -0.15, 2.18, 2.46, 2.72, 2.69, 2.12, 2.24, 0.01, -0.02, 3.07, 3.07, 2.53, 2.53, 2.46, 2.46, -0.17, -0.17, 2.35, 2.34, 2.37, 2.37, 2.53, 2.52, -0.16, -0.16, 2.39, 2.35, 2.44, 2.42, 2.58, 2.59, -0.15, -0.15, 2.45, 2.15, 2.39, 2.57, 2.27, 2.22, -0.1, -0.11], "structure": {"cell_A": [[5.279, 0.0, 0.0], [0.0, 9.144, 0.0], [0.0, 0.0, 40.32]], "symbols": "N N Ta Ta Ta N Ta Ta Ta N N Ta Ta Ta N Ta Ta Ta N N Ta Ta Ta N Ta Ta Ta N N Ta Ta Ta N Ta Ta Ta N N Ta Ta Ta N Ta Ta Ta N N Ta Ta Ta N Ta Ta Ta Fe Fe Fe Fe Fe Fe C C Fe Fe Fe Fe Fe Fe C C Fe Fe Fe Fe Fe Fe C C Fe Fe Fe Fe Fe Fe C C Fe Fe Fe Fe Fe Fe C C Fe Fe Fe Fe Fe Fe C C Fe Fe Fe Fe Fe Fe C C Fe Fe Fe Fe Fe Fe C C", "substrate_atoms": 54, "positions_from_the_learned_potential_A": [[2.64, 1.53, 6.76], [0.0, 3.05, 6.76], [4.44, 4.57, 7.7], [4.38, 1.56, 7.71], [1.74, 3.02, 7.7], [0.0, 0.0, 8.94], [0.88, 4.57, 10.12], [3.52, 3.04, 10.12], [0.88, 1.53, 10.12], [2.64, 1.53, 11.36], [5.28, 3.05, 11.36], [4.4, 4.57, 12.61], [4.4, 1.52, 12.61], [1.76, 3.05, 12.61], [0.0, 0.0, 13.83], [0.87, 4.57, 15.03], [3.51, 3.04, 15.03], [0.89, 1.51, 15.04], [2.68, 1.51, 16.28], [5.26, 3.03, 16.26], [4.36, 4.56, 17.48], [4.47, 1.5, 17.6], [1.75, 3.03, 17.47], [0.08, 0.03, 18.81], [0.72, 4.43, 19.89], [3.4, 2.88, 19.82], [1.11, 1.36, 20.28], [0.0, 6.1, 6.76], [2.64, 7.62, 6.76], [1.8, 0.0, 7.7], [1.74, 6.13, 7.71], [4.38, 7.59, 7.7], [2.64, 4.58, 8.94], [3.52, 9.14, 10.12], [0.88, 7.62, 10.12], [3.52, 6.1, 10.12], [0.0, 6.1, 11.36], [2.64, 7.62, 11.36], [1.76, 9.14, 12.61], [1.76, 6.1, 12.61], [4.4, 7.62, 12.61], [2.64, 4.57, 13.83], [3.53, 9.14, 15.05], [0.87, 7.64, 15.06], [3.51, 6.1, 15.04], [5.25, 6.11, 16.28], [2.65, 7.64, 16.3], [1.83, 0.03, 17.59], [1.75, 6.08, 17.47], [4.4, 7.64, 17.6], [2.57, 4.53, 18.67], [3.78, 0.06, 20.3], [0.89, 7.53, 19.85], [3.37, 6.02, 19.94], [4.01, 0.35, 33.56], [1.37, 1.15, 33.56], [0.58, 8.01, 32.78], [3.22, 7.21, 32.78], [5.14, 1.15, 31.57], [2.5, 0.35, 31.57], [1.63, 6.75, 31.57], [4.27, 8.46, 31.57], [3.22, 7.21, 30.36], [0.58, 8.01, 30.36], [1.37, 1.15, 29.57], [4.01, 0.35, 29.57], [4.73, 7.21, 28.36], [2.09, 8.0, 28.36], [2.95, 1.61, 28.36], [0.31, 9.03, 28.36], [4.01, 0.35, 27.15], [1.37, 1.15, 27.15], [0.58, 8.01, 26.36], [3.22, 7.21, 26.36], [5.14, 1.15, 25.15], [2.5, 0.35, 25.15], [1.63, 6.75, 25.15], [4.27, 8.46, 25.15], [3.22, 7.21, 23.94], [0.58, 8.01, 23.94], [1.37, 1.15, 23.15], [4.01, 0.35, 23.15], [4.73, 7.21, 21.94], [2.09, 8.0, 21.94], [2.95, 1.61, 21.94], [0.31, 9.03, 21.94], [4.01, 4.92, 33.56], [1.37, 5.72, 33.56], [0.58, 3.43, 32.78], [3.22, 2.63, 32.78], [5.14, 5.72, 31.57], [2.5, 4.92, 31.57], [1.63, 2.18, 31.57], [4.27, 3.89, 31.57], [3.22, 2.63, 30.36], [0.58, 3.43, 30.36], [1.37, 5.72, 29.57], [4.01, 4.92, 29.57], [4.73, 2.64, 28.36], [2.09, 3.43, 28.36], [2.95, 6.18, 28.36], [0.31, 4.46, 28.36], [4.01, 4.92, 27.15], [1.37, 5.72, 27.15], [0.58, 3.43, 26.36], [3.22, 2.63, 26.36], [5.14, 5.72, 25.15], [2.5, 4.92, 25.15], [1.63, 2.18, 25.15], [4.27, 3.89, 25.15], [3.22, 2.63, 23.94], [0.58, 3.43, 23.94], [1.37, 5.72, 23.15], [4.01, 4.92, 23.15], [4.73, 2.64, 21.94], [2.09, 3.43, 21.94], [2.95, 6.18, 21.94], [0.31, 4.46, 21.94]], "relaxed_positions_A": [[2.64, 1.53, 6.76], [0.0, 3.05, 6.76], [4.44, 4.57, 7.7], [4.38, 1.56, 7.71], [1.74, 3.02, 7.7], [0.0, 0.0, 8.94], [0.88, 4.57, 10.12], [3.52, 3.04, 10.12], [0.88, 1.53, 10.12], [2.64, 1.53, 11.36], [5.28, 3.05, 11.36], [4.4, 4.57, 12.61], [4.4, 1.52, 12.61], [1.76, 3.05, 12.61], [0.0, 0.0, 13.83], [0.87, 4.57, 15.03], [3.51, 3.04, 15.04], [0.88, 1.52, 15.04], [2.66, 1.52, 16.3], [5.25, 3.04, 16.28], [4.36, 4.58, 17.51], [4.43, 1.52, 17.57], [1.72, 3.04, 17.51], [0.07, -0.02, 18.69], [0.72, 4.44, 20.02], [3.5, 2.98, 19.81], [1.11, 1.37, 20.1], [0.0, 6.1, 6.76], [2.64, 7.62, 6.76], [1.8, 0.0, 7.7], [1.74, 6.13, 7.71], [4.38, 7.59, 7.7], [2.64, 4.58, 8.94], [3.52, 9.14, 10.12], [0.88, 7.62, 10.12], [3.52, 6.1, 10.12], [0.0, 6.1, 11.36], [2.64, 7.62, 11.36], [1.76, 9.14, 12.61], [1.76, 6.1, 12.61], [4.4, 7.62, 12.61], [2.64, 4.57, 13.83], [3.53, 9.14, 15.04], [0.87, 7.62, 15.04], [3.51, 6.1, 15.03], [5.26, 6.09, 16.27], [2.64, 7.61, 16.29], [1.81, -0.01, 17.55], [1.74, 6.06, 17.51], [4.39, 7.6, 17.54], [2.56, 4.55, 18.72], [3.76, 0.03, 20.12], [0.86, 7.5, 19.84], [3.31, 6.08, 20.05], [4.03, 0.42, 33.51], [1.39, 1.22, 33.51], [0.6, 8.08, 32.72], [3.24, 7.28, 32.72], [5.16, 1.22, 31.51], [2.52, 0.42, 31.51], [1.65, 6.82, 31.51], [4.29, 8.54, 31.51], [3.24, 7.28, 30.3], [0.6, 8.08, 30.3], [1.39, 1.22, 29.52], [4.03, 0.42, 29.52], [4.75, 7.28, 28.31], [2.11, 8.08, 28.31], [2.98, 1.68, 28.31], [0.34, 9.11, 28.31], [4.03, 0.42, 27.09], [1.39, 1.22, 27.09], [0.59, 8.08, 26.34], [3.26, 7.23, 26.33], [5.16, 1.15, 25.04], [2.54, 0.42, 25.09], [1.64, 6.79, 25.24], [4.28, 8.5, 25.11], [3.17, 7.18, 23.94], [0.64, 8.01, 23.94], [1.37, 1.14, 23.04], [3.95, 0.31, 23.04], [4.83, 7.27, 22.0], [2.12, 8.23, 21.87], [2.87, 1.48, 21.46], [0.22, 9.12, 21.59], [4.03, 4.99, 33.51], [1.39, 5.79, 33.51], [0.6, 3.51, 32.72], [3.24, 2.71, 32.72], [5.16, 5.79, 31.51], [2.52, 4.99, 31.51], [1.65, 2.25, 31.51], [4.29, 3.96, 31.51], [3.24, 2.71, 30.3], [0.6, 3.51, 30.3], [1.39, 5.79, 29.52], [4.03, 4.99, 29.52], [4.75, 2.71, 28.31], [2.11, 3.5, 28.31], [2.98, 6.25, 28.31], [0.34, 4.53, 28.31], [4.03, 4.99, 27.09], [1.39, 5.79, 27.09], [0.59, 3.53, 26.32], [3.24, 2.7, 26.35], [5.18, 5.77, 24.89], [2.48, 5.0, 24.94], [1.63, 2.19, 25.14], [4.26, 4.02, 25.14], [3.26, 2.68, 23.99], [0.61, 3.48, 23.96], [1.4, 5.71, 22.42], [4.07, 4.89, 22.78], [4.78, 2.33, 21.91], [2.19, 3.3, 22.01], [3.09, 6.52, 22.12], [0.41, 4.04, 22.1]], "largest_force_eV_per_A": 0.071}, "run_times": ["structure search with the learned potential PET-MAD and D3 (118 atoms): 410 s on 16 vCPUs (AMD EPYC).", "r²SCAN+rVV10 relaxation of a slab in our DFT code, 7 runs (54 to 118 atoms): 63 to 1,894 s each on 16 vCPUs (AMD EPYC, Intel Xeon).", "r²SCAN+rVV10 single point of a slab in our DFT code, 3 runs (118 atoms): 253 to 365 s each on 60 vCPUs (Intel Xeon).", "r²SCAN+rVV10 single point of a slab in our DFT code, 4 runs (54 to 64 atoms): 45 to 106 s each on 16 vCPUs (AMD EPYC)."]}